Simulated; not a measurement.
{"formula": "Tb4GaSbS9", "space_group": "Aea2", "property": "relaxed structure and ground state", "method": {"name": "PBE0", "program": "our DFT code", "in_general": "The crystal is relaxed with density functional theory in our DFT code, a plane-wave PAW code, using PBE0, a hybrid functional with a quarter of exact exchange, with spin. DFT starts from a learned potential's guess (PET-MAD or PET-OMat) where that lies near the starting structure, and from the starting structure too where the guess goes far. A few collinear magnetic orders are tried wherever a moment survives, and the relaxation keeps the starting symmetry unless such an order lowers it. All this is at 0 K, for perfectly ordered crystals, without zero-point energy, spin–orbit coupling, a Hubbard U or long-range dispersion forces. Here r²SCAN relaxes each crystal first and searches its magnetic orders. PBE0 then relaxes it again on a coarser k-mesh, and its energy is corrected to the usual mesh by the change that r²SCAN shows between the two. In HSE06, where we tested it, that leaves an error of about 2 meV per atom in an insulator, and up to 20 in a metal. Where both functionals give a crystal no moments and a gap of over 0.15 eV, and r²SCAN shows that the coarser mesh displaces its structure, that is corrected in the same way.", "caveats": ["Here k is in the reciprocal axes of the conventional cell. PBE0 is meant for wide gaps. In our tests, those that it put under 5 eV were 0.5 eV too wide on average, though ZnO's and AgCl's were a little too narrow.", "Holding 4f in the core can leave false steps in formation energy against La and Lu, which keep it in the valence. We haven't measured them in PBE0. A frozen 4f shell overstates the lanthanides' contraction. In our r²SCAN tests against measured cells, insulators' volumes were typically 2% too large with Pr or Nd and 1 to 2% too small with Dy to Tm, against 0.5% too large with Y, La or Lu.", "Our PAW files hold the 4f electrons of Tb in the core, as those of a trivalent ion, so its 4f moments and levels are left out unless a method treats that shell by name."]}, "notes": ["Tb is calculated as trivalent, with its 4f electrons held in the core, so their moment and levels are left out. Its PAW file is pslibrary's, regenerated by Quantum ESPRESSO 7.5's atomic code with an added f projector that was set by agreement with VASP.", "Holding 4f in the core can leave false steps in formation energy against La and Lu, which keep it in the valence. We haven't measured them in PBE0. A frozen 4f shell overstates the lanthanides' contraction. In our r²SCAN tests against measured cells, insulators' volumes were typically 2% too large with Pr or Nd and 1 to 2% too small with Dy to Tm, against 0.5% too large with Y, La or Lu."], "values": {"volume_Å3_per_atom": 22.1, "density_g_per_cm3": 5.59, "band_gap_eV": 3.82, "least_direct_gap_eV": 3.86, "magnetic_order_without_4f_moments": "none"}, "structure": {"cell": {"a": 13.509, "b": 13.873, "c": 14.15}, "sites": [["Tb", "8b", 0.0996, 0.1718, 0], ["Tb", "8b", 0.1043, 0.1097, 0.4531], ["Tb", "8b", 0.1858, 0.1659, 0.7191], ["Tb", "8b", 0.188, 0.3905, 0.4919], ["Ga", "8b", 0.0908, 0.3944, 0.2275], ["Sb", "8b", 0.1135, 0.4202, 0.7651], ["S", "4a", 0, 0, 0.0082], ["S", "4a", 0, 0, 0.6355], ["S", "8b", 0.0129, 0.1936, 0.8198], ["S", "8b", 0.0696, 0.2541, 0.5753], ["S", "8b", 0.0815, 0.093, 0.2574], ["S", "8b", 0.0996, 0.4095, 0.9368], ["S", "8b", 0.1889, 0.3008, 0.1324], ["S", "8b", 0.198, 0.4862, 0.3156], ["S", "8b", 0.2447, 0.2326, 0.3872], ["S", "8b", 0.2464, 0.058, 0.0715]], "relaxed_in": "PBE0", "starting_structure": "a measured one from the Crystallography Open Database", "before_relaxation": {"space_group": "Aea2", "cell": {"a": 13.53, "b": 13.85, "c": 14.05}, "sites": [["Tb", "8b", 0.1008, 0.1716, 0], ["Tb", "8b", 0.1036, 0.1113, 0.4472], ["Tb", "8b", 0.1824, 0.1658, 0.7167], ["Tb", "8b", 0.1864, 0.3908, 0.4897], ["Ga", "8b", 0.0919, 0.3949, 0.2266], ["Sb", "8b", 0.1129, 0.4203, 0.7594], ["S", "4a", 0, 0, 0.0079], ["S", "4a", 0, 0, 0.6345], ["S", "8b", 0.0088, 0.1957, 0.8211], ["S", "8b", 0.0681, 0.2531, 0.5738], ["S", "8b", 0.0814, 0.0941, 0.2491], ["S", "8b", 0.0994, 0.4105, 0.9327], ["S", "8b", 0.1901, 0.3014, 0.1312], ["S", "8b", 0.1971, 0.4887, 0.3149], ["S", "8b", 0.2458, 0.2342, 0.3837], ["S", "8b", 0.2489, 0.0573, 0.0688]]}}, "measured": ["Measured at an unlisted temperature: a = 13.530 Å, b = 13.850 Å and c = 14.050 Å (Chen et al., Journal of the American Chemical Society, 2011; COD 4105842). The relaxed volume is 0.7% larger. In the measured cell, the relaxed fractional coordinates put every atom within 0.09 Å of its measured place."], "notes_on_the_results": {"notes": ["Relaxed Tb₄GaSbS₉: space group Aea2, 60 atoms in the primitive cell, 22.10 Å³ per atom, 5.59 g/cm³", "Neighbours: Tb1 has 7 S (6 at 2.72 to 2.86 and 1 at 3.42 Å) [2 more S at 3.81 to 3.90 Å]. Tb2 has 7 S (6 at 2.69 to 2.80 and 1 at 3.31 Å) [2 more S at 3.68 to 3.72 Å]. Tb3 has 8 S (6 at 2.72 to 2.85 and 2 at 3.35 to 3.61 Å). Tb4 has 7 S at 2.70 to 2.98 Å [1 more S at 3.83 Å]. Ga has 4 S at 2.27 to 2.31 Å [GaS₄ tetrahedron, angles 106 to 113°]. Sb has 4 S (2 at 2.44, 1 at 2.64 and 1 at 2.80 Å) [SbS₄, all to one side, with angles of 81 to 160°]. S1 has 4 Tb (2 at 2.74 and 2 at 2.97 Å). S2 has 2 Ga at 2.31 Å (111° apart) and 4 Tb (2 at 3.31 and 2 at 3.61 Å). S3 has 1 Ga at 2.27 Å and 2 Tb at 2.76 and 2.82 Å. S4 and S9 have 4 Tb at 2.69 to 2.85 Å. S5 has 2 Sb at 2.44 and 2.64 Å and 2 Tb at 2.80 and 3.35 Å. S6 has 1 Sb at 2.44 Å and 4 Tb (3 at 2.78 to 2.98 and 1 at 3.42 Å). S7 has 1 Ga at 2.29 Å and 3 Tb (1 at 2.81, 1 at 2.86 and 1 at 2.88 Å). S8 has 1 Ga at 2.30 Å, 1 Sb at 2.80 Å and 2 Tb at 2.83 and 2.85 Å. S10 has 4 Tb (1 at 2.70, 1 at 2.72 and 2 at 2.73 Å). The shortest Tb–Sb distance is 3.72 Å, Sb–Sb 3.78 Å, Ga–Ga 3.82 Å, Tb–Ga 3.83 Å and Tb–Tb 3.98 Å.", "Formation energy: −1.765 eV per atom, from hcp Tb (space group P6_3/mmc), α-Ga (space group Cmce), rhombohedral Sb (space group R-3m) and orthorhombic S₈ (space group Fddd).", "Magnetism: no moments. Tb's 4f moment is left out, since its 4f electrons are held in the core.", "r²SCAN had relaxed the crystal to 22.18 Å³ per atom.", "Band gap (PBE0): 3.82 eV, indirect, from a point near k = (0.34, 0, 0.05) to Γ. At their nearest, the two edges' k-points lie 0.16 Å⁻¹ apart. The least direct gap is 3.86 eV, at a point near k = (0.26, 0.08, 0). On this structure r²SCAN's gap is 2.61 eV, from a point near k = (0.34, 0, 0.05) to the zone-boundary point k = (0, 0, 1), and its least direct gap is 2.66 eV. Here k is in the reciprocal axes of the conventional cell. PBE0 is meant for wide gaps. In our tests, those that it put under 5 eV were 0.5 eV too wide on average, though ZnO's and AgCl's were a little too narrow."]}, "run_times": {"this_calculation": ["The learned potential PET-OMat, first guess at the structure, which DFT may not use (60 atoms): 9 s on 4 vCPUs (AMD EPYC).", "Our DFT code, r²SCAN single point, 3 runs (60 atoms): from 26 s to 66 s (both of those: 32 k-points) on 16 vCPUs (AMD EPYC), summing to 2.0 min.", "Our DFT code, r²SCAN single point (60 atoms, 4 k-points): 43 s on 4 vCPUs (Intel Xeon).", "Our DFT code, r²SCAN relaxation (60 atoms, 8 k-points, 7 steps): 32 s on 16 vCPUs (AMD EPYC).", "Our DFT code, PBE0 relaxation (60 atoms, 4 k-points, 5 steps): 48 min on 32 vCPUs (Intel Xeon).", "Our DFT code, r²SCAN single point with band energies, 3 runs (60 atoms, 8 k-points): from 56 s (bands at 27 k-points) to 80 s (bands at 34 k-points) on 16 vCPUs (AMD EPYC), summing to 3.4 min.", "Our DFT code, PBE0 single point with band energies (60 atoms, 4 k-points, bands at 3 k-points): 17 min on 32 vCPUs (Intel Xeon).", "Together these used 37 vCPU-hours."]}}